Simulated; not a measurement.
{"formula": "MnAu8", "space_group": "I4/mmm", "property": "orbital make-up of the electronic states", "method": {"name": "r²SCAN, with Löwdin's projections of the states", "program": "our DFT code", "known_error": "In our tests on 61 crystals, our DFT code and VASP agreed within 0.05 eV on a centre and 1 point on a share nine times in ten, but another choice of orbitals often changes a share by 10 to 60% of itself, and typically moves a centre by 0.1 eV, or by 0.3 for an early metal's d and 0.7 for a metal's p."}, "notes": ["Our DFT code projects the states on free atoms' orbitals, made orthogonal by Löwdin's method, and our own script averages over energy, so counts and shares are approximate.", "A shell's centre is the mean energy of the middle 80% of its filled states, over all its element's atoms, and its marks are the means around their 10% and 90% points. Its count includes its share of the bonds, so a formally empty shell has one too.", "Energies are from the Fermi level, and states are counted down to −12 eV. A shell may have gaps between its marks, so its centre is a mean and needn't be a level. Weight in a distant band can pull a mark far out, and the centre too.", "Densities of states are of both spins, and are converged to about 5%, except beside narrow peaks and in dips. Those at the Fermi level are averaged over about 0.1 eV, so beside a steep edge they take in its tail.", "These states are calculated without spin–orbit coupling, which would split Au 5d.", "The remaining notes are on the crystal's structure and ground state.", "r²SCAN can give a metal moments that are too large, or that the real one lacks, and can choose the wrong order."], "caution": "Some of these results are doubtful; see the notes after them.", "structure": {"cell": {"a": 8.718, "c": 4.103}, "sites": [["Mn", "2a", 0, 0, 0], ["Au", "8h", 0.3371, 0.3371, 0], ["Au", "8i", 0.3298, 0, 0]], "relaxed_in": "r²SCAN", "starting_structure": "a calculated one, made by putting other elements into a structure from the Materials Project or the Crystallography Open Database and relaxing it with the learned potential PET-OMat"}, "values": {"filled_shells": {"Mn 3d": {"electrons_per_atom": 5.4, "centre_eV": -3.72, "lower_mark_eV": -5.7, "upper_mark_eV": -2.3}, "Au 5d": {"electrons_per_atom": 9.8, "centre_eV": -4.49, "lower_mark_eV": -6.5, "upper_mark_eV": -2.5}}, "states_at_the_fermi_level_per_eV_per_atom": 0.33, "mean_states_per_eV_per_atom_in_ranges_from_the_fermi_level": {"−1.5 to 0 eV": 0.28, "−0.3 to 0 eV": 0.34, "0 to 0.3 eV": 0.33, "0 to 1.5 eV": 0.37}, "shares_at_the_fermi_level_percent": {"Au 5d": 26, "Mn 3d": 10, "the rest": 64}, "states_at_the_fermi_level_per_eV_per_atom_of_its_element": {"Mn 3d": 0.29, "Au 5d": 0.099}}, "ground_state": {"method": "r²SCAN", "program": "our DFT code", "energy_above_hull_meV_per_atom": 11, "magnetic_order": "antiferromagnetic"}, "notes_on_the_results": {"notes": ["Within 1.5 eV of the Fermi level the density of states, per eV and atom and averaged over about 0.1 eV, is highest (0.56) at +1.35 eV. Within 1.5 eV of the Fermi level it is lowest (0.21) at −0.60 eV.", "The rest of the states lies in shells that aren't named, such as most elements' outer s, or in no orbital, as between the atoms. At the Fermi level it is so large that the named shells are a poor description. Most metals' empty p shells aren't projected on, so their neighbours' counts and shares take in part of that weight."]}, "run_times": {"this_property": ["Our DFT code, r²SCAN single point with density of states (18 atoms, 243 k-points, 1,734-point k-mesh for the density of states, spin-polarised): 5.8 min on 16 vCPUs (AMD EPYC)."]}}